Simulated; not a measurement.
{"title": "C₂H₅* → C₂H₅(g), at a surface As atom on InAs(001)-β2(2×4)", "sort": "desorption of a radical", "process": "epitaxy on InAs from the vapour, or its doping, pretreatment or contamination", "equation": "C₂H₅* → C₂H₅(g)", "surface": "InAs(001)-β2(2×4): two As dimers on top and one in a trench. It is clean but for the reacting site. The site is the two atoms of one dimer (As and As), of which the first bears C₂H₅ and the second nothing. The step takes place at the first of those two atoms. That dimer is a top one. In the equation, * marks a group on the surface.", "series": [{"series": "desorption of a radical, as the crystal changes (reaction: C₂H₅* → C₂H₅(g); face: (001)-β2(2×4); cover of the other sites: none; other atom's group: nothing; at a surface As atom)", "what_changes": "the crystal", "here": "InAs"}, {"series": "desorption of a radical, as the reaction changes (crystal: InAs; face: (001)-β2(2×4); cover of the other sites: none; other atom's group: nothing; at a surface As atom)", "what_changes": "the reaction", "here": "C₂H₅* → C₂H₅(g)"}, {"series": "desorption of a radical, as the face changes (reaction: C₂H₅* → C₂H₅(g); crystal: InAs; cover of the other sites: none; other atom's group: nothing)", "what_changes": "the face", "here": "(001)-β2(2×4), at a surface As atom"}, {"series": "desorption of a radical, as the site changes (reaction: C₂H₅* → C₂H₅(g); crystal: InAs; face: (001)-β2(2×4); cover of the other sites: none; other atom's group: nothing)", "what_changes": "the site", "here": "at a surface As atom"}], "method": {"slab": "The slab has 7 atomic layers, and was built at the bulk's r²SCAN+rVV10 lattice constants. Its lowest two layers are held, as is the underside's ending of H on three dangling bonds in four. The top's reconstruction and cover were chosen, and weren't tested against others. For this record DFT relaxed all but the 56 held atoms of the slab's 131 (In₄₄As₅₆C₂H₂₉), in a periodic cell of 17.20 by 17.20 Å at 90° (2.96 nm²) that is 25 Å high.", "dft": "Plane-wave PAW DFT in our DFT code, with a cutoff of 510 eV (around which the plane waves fade out), the single k-point (0.25, 0.25), Gaussian smearing of 0.02 eV and a dipole correction. Each gas is one molecule in a box, at the same cutoff. Structures were converged on r²SCAN+rVV10's own forces, to 0.03 eV/Å unless a doubt says otherwise, by our optimiser, in which a learned potential only chooses the next point. Each energy is then a single point with a search for lower electronic states, magnetic ones included. The values in HSE06-D3(BJ), rev-vdW-DF2 and RPBE are such single points on r²SCAN+rVV10's structures, and not those methods' own minima or saddles. RPBE has no dispersion term, so can put a state that dispersion binds, as it does a large adsorbed molecule, far too high.", "search": "Where a state's sites or forms were searched, that was done with the potential PET-MAD (PET-MAD-S 1.6, learned from r²SCAN without spin), with D3(BJ) added. DFT relaxed the lowest few, and its lowest is given, passing over any that were seen to have split or swapped atoms. A lower form may exist.", "warnings": "The optimiser's points go through the program's interface for dynamics, which can warn of a trajectory's energy whenever the search jumps to an unrelated structure. A real change of electronic state at a given structure shows against its single point, and is then listed as a doubt."}, "known_errors": ["Too few measurements were found to check this sort of step. Against the measured barrier to methyl's desorption from GaAs(001), whose face and coverage needn't be ours, r²SCAN+rVV10 was 0.37 eV too low (19% of its size). On the same structures the error was 0.26 eV (13%) in HSE06-D3(BJ), 0.36 eV (18%) in rev-vdW-DF2, 0.74 eV (38%) in RPBE.", "On our structures, mostly of non-metals, VASP's single points repeated 133 of r²SCAN+rVV10's barriers to 0.008 eV on average (1% of their mean size), and 159 reaction energies to 0.012 eV (1%). A finer k-mesh moved such values by under 0.01 eV on average (under 1%), and by 0.17 eV at most.", "Energies are electronic ones, extrapolated to no smearing, with no zero-point, thermal or entropy terms and no spin–orbit coupling. They hold for this slab and coverage, and the slab's size wasn't varied for this case."], "values": [{"quantity": "desorption energy", "definition": "The energy that it takes to break the As–C bond and carry the radical to the gas, with the surface relaxed before and after. No path between the two was calculated.", "eV": {"r²SCAN+rVV10": 1.45, "HSE06-D3(BJ)": 1.58, "rev-vdW-DF2": 1.54, "RPBE": 1.08}, "agreement": "The slab's 3 methods with dispersion agree on the sign, and span 0.13 eV, or 9% of r²SCAN+rVV10's value. RPBE, without dispersion, has the same sign as r²SCAN+rVV10."}], "states": {"about": "All of these are r²SCAN+rVV10's, unless a key names another method. An atom's number is its place in the cell, and a bonded neighbour is any atom within about 1.3 times the sum of the covalent radii, which at a saddle can be a mere contact. Bader's charges are left out where their basins were doubtful, and on a slab with covalent bonds between like atoms, where their signs can mislead. Löwdin's are on another scale, and are too positive by the electrons that their orbitals miss, as their mean shows. Atoms' moments are Hirshfeld's. A slab's gap and edges are those of the whole thin slab at its k-points, surface states and underside included, so they aren't the material's own. Those points omit Γ, so they can overstate even the slab's gap, and serve only to compare states. Where a molecule has no bound empty level, its LUMO is a state of its box. The dipole is the whole cell's, and is positive where its positive end is on top.", "each": [{"state": "the surface before", "formula": "In₄₄As₅₆C₂H₂₉", "forms_relaxed_by_dft": 2, "bonded_neighbours_Å": {"As4": "C125 1.98, As6 2.47, In13 2.72, In14 2.74", "C125": "H130 1.09, H131 1.09, C126 1.52, As4 1.98"}, "loewdin_charges_e": {"As4": 0.23, "C125": -0.4, "mean of all atoms": 0.03}, "moments_muB": {"cell": 1.0, "In14": 0.44}, "gap_eV": {"r²SCAN+rVV10": 0.6, "HSE06-D3(BJ)": 0.83}, "band_edges_from_the_vacuum_eV": {"r²SCAN+rVV10": {"highest_filled": -4.66, "lowest_empty": -4.06}, "HSE06-D3(BJ)": {"highest_filled": -4.74, "lowest_empty": -3.91}}, "dipole_e_Å": -0.22, "positions_Å": "As4 8.63 7.51 15.86; As6 8.63 9.95 16.22; In13 6.40 6.68 14.55; In14 10.94 6.59 14.71; C125 8.49 6.90 17.74; C126 9.69 7.27 18.60; H130 7.56 7.32 18.13; H131 8.36 5.81 17.68"}, {"state": "the surface after", "formula": "In₄₄As₅₆H₂₄", "forms_relaxed_by_dft": 2, "bonded_neighbours_Å": {"As4": "As6 2.48, In14 2.59, In13 2.71"}, "loewdin_charges_e": {"As4": -0.12, "mean of all atoms": 0.03}, "gap_eV": {"r²SCAN+rVV10": 1.1, "HSE06-D3(BJ)": 1.47}, "band_edges_from_the_vacuum_eV": {"r²SCAN+rVV10": {"highest_filled": -5.26, "lowest_empty": -4.15}, "HSE06-D3(BJ)": {"highest_filled": -5.45, "lowest_empty": -3.98}}, "dipole_e_Å": -0.65, "positions_Å": "As4 8.64 7.35 16.25; As6 8.64 9.83 16.26; In13 6.55 6.69 14.65; In14 10.19 6.61 14.31"}, {"state": "C₂H₅ in the gas", "formula": "C₂H₅", "bonded_neighbours_Å": {"C1": "H6 1.08, H7 1.08, C2 1.48"}, "loewdin_charges_e": {"C1": -0.3, "mean of all atoms": 0.04}, "moments_muB": {"molecule": 1.0, "C1": 0.74}, "homo_lumo_gap_eV": {"r²SCAN+rVV10": 3.42, "HSE06-D3(BJ)": 4.01}}]}, "run_times": ["relaxations with the learned potential PET-MAD and D3(BJ), 2 runs (124 to 131 atoms): 26 to 68 s each on 8 vCPUs (AMD EPYC, Intel Xeon).", "a run of our DFT code that needed more memory, 2 runs (131 atoms): 585 to 1,859 s each on 16 vCPUs (AMD EPYC).", "r²SCAN+rVV10 relaxation in our DFT code, with the learned potential PET-MAD choosing the steps, 2 runs (131 atoms): 667 to 1,307 s each on 32 vCPUs (AMD EPYC).", "r²SCAN+rVV10 single point in our DFT code, with a search for lower electronic states, 4 runs (124 to 131 atoms): 246 to 1,136 s each on 16 vCPUs (AMD EPYC, Intel Xeon).", "rev-vdW-DF2 single point in our DFT code, with a search for lower electronic states, 2 runs (124 to 131 atoms): 229 to 379 s each on 16 vCPUs (AMD EPYC, Intel Xeon).", "RPBE single point in our DFT code, with a search for lower electronic states, 2 runs (124 to 131 atoms): 192 to 273 s each on 16 vCPUs (AMD EPYC).", "HSE06-D3(BJ) single point in our DFT code, with a search for lower electronic states (131 atoms): 1,712 s on 32 vCPUs (Intel Xeon).", "r²SCAN+rVV10 relaxation in our DFT code, with the learned potential PET-MAD choosing the steps, 2 runs (124 atoms): 174 to 258 s each on 16 vCPUs (AMD EPYC).", "HSE06-D3(BJ) single point in our DFT code, with a search for lower electronic states (124 atoms): 43 s on one H200.", "r²SCAN+rVV10 relaxation of a molecule in our DFT code, with the learned potential PET-MAD choosing the steps (7 atoms): 41 s on 8 vCPUs (AMD EPYC).", "r²SCAN+rVV10 single point of a molecule in our DFT code, with a search for lower electronic states (7 atoms): 25 s on 8 vCPUs (AMD EPYC).", "rev-vdW-DF2 single point of a molecule in our DFT code, with a search for lower electronic states (7 atoms): 16 s on 8 vCPUs (AMD EPYC).", "RPBE single point of a molecule in our DFT code, with a search for lower electronic states (7 atoms): 10 s on 8 vCPUs (AMD EPYC).", "HSE06-D3(BJ) single point of a molecule in our DFT code, with a search for lower electronic states (7 atoms): 13 s on 8 vCPUs (AMD EPYC).", "ωB97M-V single point of a molecule in our DFT code, with a search for lower electronic states (7 atoms): 29 s on 8 vCPUs (AMD EPYC)."]}